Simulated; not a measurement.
{"formula": "Ta(NH3)3F5", "space_group": "P2_1/c", "property": "electronic permittivity and Born charges", "method": {"name": "HSE06 perturbation theory, with the ions held, on the structure from r²SCAN+rVV10", "program": "dft", "known_error": "In our tests of HSE06 on 19 crystals without moments, the electronic permittivity was typically 2% from the measured one, and at worst 35% too low, but no tested crystal was molecular or hydrogen-bonded."}, "notes": ["The indices and the reflectance, at normal incidence, hold well below the gap and above the vibrations, and the polarisability is by Clausius and Mossotti's relation. A single permittivity is a mean over directions, and the single index and the reflectance follow from the mean electronic permittivity. The principal indices are listed lowest first, and the birefringence is their spread.", "Tensors have x along a and y in the plane of a and b, and a Born tensor is that of the atom at its site's listed position, with a row for each direction of the field. An element's sites are numbered in the structure's order.", "The structure's stability wasn't tested in HSE06.", "The values leave out spin–orbit coupling.", "The remaining notes are on the crystal's structure and ground state.", "In a crystal of molecules, the gap in r²SCAN+rVV10 was typically 35 to 45% narrower than by G₀W₀ in our tests."], "structure": {"cell": {"a": 5.058, "b": 11.504, "c": 10.073, "beta": 94.99}, "sites": [["Ta", "4e", 0.0386, 0.137, 0.2275], ["N", "4e", 0.1681, 0.6515, 0.4826], ["N", "4e", 0.2128, 0.2021, 0.639], ["N", "4e", 0.2984, 0.0026, 0.3444], ["H", "4e", 0.0598, 0.609, 0.5483], ["H", "4e", 0.1629, 0.1294, 0.6889], ["H", "4e", 0.18, 0.1907, 0.5388], ["H", "4e", 0.2045, 0.7327, 0.52], ["H", "4e", 0.2369, 0.5152, 0.9359], ["H", "4e", 0.2987, 0.5735, 0.7931], ["H", "4e", 0.3463, 0.6102, 0.4827], ["H", "4e", 0.4115, 0.2142, 0.6603], ["H", "4e", 0.4881, 0.0337, 0.3554], ["F", "4e", 0.1356, 0.0113, 0.8202], ["F", "4e", 0.1501, 0.5972, 0.108], ["F", "4e", 0.2403, 0.7547, 0.2636], ["F", "4e", 0.2547, 0.2219, 0.3644], ["F", "4e", 0.3132, 0.0848, 0.1182]], "relaxed_in": "r²SCAN+rVV10", "starting_structure": "a calculated one from the Materials Project"}, "values": {"electronic_permittivity": 2.4, "refractive_index": 1.55, "principal_refractive_indices": [1.529, 1.56, 1.561], "birefringence": 0.032, "reflectance_below_the_gap": 0.047, "electronic_polarisability_Å3_per_formula_unit": 11.1, "electronic_permittivity_tensor": [[2.34, 0, 0.01], [0, 2.43, 0], [0.01, 0, 2.44]], "born_charges_e": [{"site": "Ta", "mean": 4.75, "tensor": [[4.67, -0.11, -0.21], [-0.05, 4.85, 0.1], [-0.03, 0.18, 4.72]]}, {"site": "N1", "mean": -0.7, "tensor": [[-0.61, -0.01, -0.14], [-0.03, -0.48, -0.04], [-0.17, -0.03, -1.03]]}, {"site": "N2", "mean": -0.79, "tensor": [[-0.7, 0.24, 0.09], [0.22, -1.0, -0.19], [0.08, -0.19, -0.67]]}, {"site": "N3", "mean": -0.76, "tensor": [[-0.79, 0.2, -0.22], [0.21, -0.88, 0.27], [-0.2, 0.25, -0.62]]}, {"site": "H1", "mean": 0.34, "tensor": [[0.24, 0.05, -0.04], [0.08, 0.4, -0.11], [-0.12, -0.13, 0.38]]}, {"site": "H2", "mean": 0.37, "tensor": [[0.26, 0.06, -0.08], [0.1, 0.53, -0.26], [-0.05, -0.14, 0.31]]}, {"site": "H3", "mean": 0.38, "tensor": [[0.23, -0.01, -0.01], [-0.01, 0.2, 0.09], [-0.02, -0.05, 0.71]]}, {"site": "H4", "mean": 0.32, "tensor": [[0.26, -0.02, -0.02], [-0.04, 0.36, 0.08], [-0.02, 0.17, 0.33]]}, {"site": "H5", "mean": 0.35, "tensor": [[0.29, -0.02, -0.07], [-0.04, 0.3, 0.09], [-0.09, 0.06, 0.45]]}, {"site": "H6", "mean": 0.34, "tensor": [[0.27, -0.05, 0.03], [-0.05, 0.52, -0.06], [0.03, -0.03, 0.24]]}, {"site": "H7", "mean": 0.35, "tensor": [[0.49, -0.02, -0.15], [-0.01, 0.27, -0.01], [-0.06, -0.03, 0.29]]}, {"site": "H8", "mean": 0.37, "tensor": [[0.61, 0.08, 0.15], [0.06, 0.28, 0.05], [0.09, 0.03, 0.23]]}, {"site": "H9", "mean": 0.37, "tensor": [[0.59, 0.14, 0.03], [0.1, 0.29, -0.01], [0.01, 0, 0.23]]}, {"site": "F1", "mean": -1.14, "tensor": [[-0.86, -0.4, -0.05], [-0.37, -1.74, -0.16], [0, -0.22, -0.8]]}, {"site": "F2", "mean": -1.2, "tensor": [[-1.2, 0.22, 0.5], [0.22, -0.85, -0.21], [0.48, -0.15, -1.56]]}, {"site": "F3", "mean": -1.18, "tensor": [[-1.49, -0.66, -0.03], [-0.63, -1.38, 0.06], [-0.05, 0.01, -0.68]]}, {"site": "F4", "mean": -1.1, "tensor": [[-0.88, -0.23, -0.3], [-0.21, -0.89, -0.44], [-0.32, -0.43, -1.54]]}, {"site": "F5", "mean": -1.05, "tensor": [[-1.38, 0.23, 0.51], [0.2, -0.77, -0.18], [0.46, -0.22, -1.0]]}]}, "ground_state": {"method": "r²SCAN+rVV10", "program": "dft", "energy_above_hull_meV_per_atom": 0, "magnetic_order": "none"}, "run_times": {"this_property": ["HSE06 single point (72 atoms, 6 k-points): 2.5 min on 16 vCPUs (AMD EPYC).", "HSE06 DFPT permittivity and Born charges with their ground state (72 atoms, 6 k-points): 17 min on 16 vCPUs (AMD EPYC).", "Together these used 5.1 vCPU-hours."]}}